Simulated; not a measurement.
{"formula": "LaAlO3", "space_group": "I4/mcm", "property": "dielectric response", "method": {"name": "r²SCAN perturbation theory, at 0 K", "program": "dft", "known_error": "In our tests against measurements, in r²SCAN, electronic permittivities of main-group and closed-shell compounds were typically 4% too high (65 crystals), and static ones from 20 to 40 were 16% off (20, mostly measured at room temperature)."}, "notes": ["The indices and the reflectance, at normal incidence, hold well below the gap and above the vibrations, and the polarisability is by Clausius and Mossotti's relation. A single permittivity is a mean over directions, and the single index and the reflectance follow from the mean electronic permittivity. The principal indices are listed lowest first, and the birefringence is their spread.", "Tensors have x along a and y in the plane of a and b, and a Born tensor is that of the atom at its site's listed position, with a row for each direction of the field. An element's sites are numbered in the structure's order.", "The listed frequencies are harmonic, at Γ and transverse, with each degenerate set given once, and a negative one is imaginary. Stability away from Γ wasn't calculated.", "The remaining notes are on the crystal's structure and ground state.", "A measured crystal that otherwise matches it is reported with a distortion to a lower symmetry, which the calculated one lacks.", "The gap in r²SCAN is typically 20 to 30% too narrow, by our tests."], "caution": "Some of these results are doubtful; see the notes after them.", "values": {"static_permittivity": 27.1, "electronic_permittivity": 4.4, "ionic_permittivity": 22.7, "refractive_index": 2.1, "principal_refractive_indices": [2.091, 2.091, 2.112], "birefringence": 0.021, "reflectance_below_the_gap": 0.126, "electronic_polarisability_Å3_per_formula_unit": 6.92, "static_permittivity_tensor": [[27.1, 0, 0], [0, 27.1, 0], [0, 0, 27.1]], "electronic_permittivity_tensor": [[4.37, 0, 0], [0, 4.37, 0], [0, 0, 4.46]], "born_charges_e": [{"site": "La", "mean": 4.42, "tensor": [[4.35, 0, 0], [0, 4.35, 0], [0, 0, 4.56]]}, {"site": "Al", "mean": 2.95, "tensor": [[2.95, 0.15, 0], [-0.15, 2.95, 0], [0, 0, 2.94]]}, {"site": "O1", "mean": -2.46, "tensor": [[-2.47, 0, 0], [0, -2.47, 0], [0, 0, -2.44]]}, {"site": "O2", "mean": -2.45, "tensor": [[-2.42, 0.01, 0], [0.01, -2.42, 0], [0, 0, -2.53]]}], "infrared_active_frequencies_cm-1": [171, 178, 313, 424, 425, 492, 646, 649], "permittivity_that_each_adds": [12.1, 5.99, 0.0, 2.81, 1.47, 0.01, 0.2, 0.09], "other_optical_frequencies_cm-1": [-30, 144, 149, 150, 328, 465, 467, 476, 478, 494, 769], "highest_polar_longitudinal_frequency_cm-1": 729}, "measured": ["The measured static permittivity is 24, at room temperature, from the impedance's dependence on length, on a single crystal, for the crystal whose published structure has space group R-3c (Cohn et al., arXiv:cond-mat/0411085, 2004).", "The measured refractive index is 2, for light of 1,240 nm, by spectroscopic ellipsometry, on a single crystal, for the crystal whose published structure has space group R-3c (Nepomniashchaia et al., Optical Materials Express, 2022).", "A static permittivity can change greatly with temperature where a phonon is soft.", "An index that is measured with visible or near-infrared light lies above its long-wavelength limit, and the more so the nearer the light is to the gap.", "Measured on LaAlO3 (phase not stated): electronic permittivity 4.", "Measured on LaAlO3 (phase not stated): refractive index 4.98 (at 299792 nm, at 1 THz).", "Measured on LaAlO3 (R-3c): refractive index 2 (single crystal, at 611 nm).", "Measured on LaAlO3 (phase not stated): static permittivity 24.", "Measured on LaAlO3 (perovskite, R-3c): static permittivity 23.", "Measured on LaAlO3 (phase not stated): static permittivity 23.4 (substrate, microwave)."], "structure": {"cell": {"a": 5.353, "c": 7.608}, "sites": [["La", "4b", 0, 0.5, 0.25], ["Al", "4c", 0, 0, 0], ["O", "4a", 0, 0, 0.25], ["O", "8h", 0.225, 0.725, 0]], "relaxed_in": "r²SCAN", "starting_structure": "a calculated one from the Materials Project"}, "ground_state": {"method": "r²SCAN", "program": "dft", "energy_above_hull_meV_per_atom": 0, "magnetic_order": "none"}, "notes_on_the_results": {"notes": ["The k-mesh may be coarse for the vibrations. It wasn't refined further, since a small error in their forces would change the static permittivity by under 4%.", "Of the 22.7 that the ions add to the mean permittivity, 12.1 comes from the vibration at 171 cm⁻¹ (kinetic energy 52% O, 34% La and 13% Al), 5.99 from that at 178 cm⁻¹ (52% O, 34% La and 14% Al) and 2.81 from that at 424 cm⁻¹ (67% Al and 32% O).", "The lowest optical vibration's kinetic energy is 99% O, and the highest one's 100% O.", "The lowest frequency is too near zero to tell whether the crystal would distort, since for such a vibration a real one under 32 cm⁻¹ can't be told from an imaginary one.", "By site, the lowest vibration's kinetic energy is 51% O1 and 48% O2.", "The structure's symmetry forbids piezoelectricity."]}, "run_times": {"this_property": ["r²SCAN DFPT Γ-point phonons, permittivity and Born charges with their ground state (10 atoms, 75 k-points, further k-points of its own for the field's response): 17 s on 4 vCPUs (AMD EPYC)."]}}